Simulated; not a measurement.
{"formula": "Ti", "space_group": "Cmcm", "property": "phonon-limited electrical resistivity", "method": {"name": "An attempt at harmonic phonons and their coupling to the electrons by linear response in r²SCAN, without spin–orbit coupling, and then at the Boltzmann equation, whose result our own script scales to the converged plasma energy", "program": "dft", "known_error": "In our tests it gave 0.8 to 1.4 times the measured resistivities of 15 elements, and over twice that of Cd."}, "notes": ["Spin fluctuations are left out, and if they are strong here they would add to the resistivity."], "caution": "Some of these results are doubtful; see the notes after them.", "structure": {"cell": {"a": 2.811, "b": 10.767, "c": 4.56}, "sites": [["Ti", "4c", 0, 0.0631, 0.25], ["Ti", "4c", 0, 0.3178, 0.25]], "relaxed_in": "r²SCAN", "starting_structure": "a calculated one from the Alexandria database"}, "values": {"resistivity_300K_microohm_cm": null}, "ground_state": {"method": "r²SCAN", "program": "dft", "energy_above_hull_meV_per_atom": 29, "magnetic_order": "ferrimagnetic"}, "notes_on_the_results": {"notes": ["No value is given. The ground state has moments, which a run in PBEsol didn't keep, and this calculation is of the crystal without them.", "The run's numbers follow all the same. They may be far off.", "The DFT code relaxed the crystal again in r²SCAN, where its volume is 0.8% smaller. Linear response gave its harmonic phonons and their coupling to the electrons, on a mesh that stands for a supercell 14 Å wide. The electrons' smearing of 0.4 eV, with which the phonons were calculated, can hide a weak charge-density wave. For the sums over the Fermi surface, the phonons and their coupling were interpolated onto a much denser mesh.", "By the Boltzmann equation, phonons give a perfect crystal 92.0 μΩ cm at 300 K, as the inverse of its mean conductivity. It is 86.5 along a, 101 along b and 90.1 along c.", "Carriers, in r²SCAN: a plasma energy of 3.14 eV, 1.15 states per eV per atom at the Fermi level, and a root mean square speed of 0.24 × 10⁶ m/s. The plasma energy is a root mean square over directions. It is 3.14 along a, 3.15 along b and 3.12 along c.", "Scattering: λ = 0.84, and λ_tr = 0.83 with each collision counted by how much it turns the current. Half of λ_tr comes from phonons under 18.8 meV. The lifetime, by Drude's formula, is 5.40 fs.", "In μΩ cm, the resistivity is 1207 λ_tr over the square of the plasma energy in eV, times 0.95 for how fully 300 K excites the phonons, and times 0.96 for the rest: the current favours the states that scatter least, and the bands change within kT of the Fermi level. With only the temperature and the phonons' excitation changed, as in Ziman's formula, it rises by 0.368% per K at 300 K, and falls to 12.6 μΩ cm at 77 K, where that formula errs high. Half of the resistivity at 77 K comes from phonons under 17.4 meV.", "The mean free path, weighted by the current, is 1.76 nm. That is so short that a real crystal's resistivity would begin to saturate, below this value. A square wire 8 nm wide along c, the best of three directions at right angles, would have 101 μΩ cm, if its walls scatter every electron diffusely. Wires in other directions may differ: in our two tests on cubic metals, they gave up to 7% more in NiAl, and about twice as much in ReO₃.", "By Drude's formula, the resistivity is scaled from the plasma energy on the Fermi surface's mesh to the converged one. The mean free path isn't scaled, and its change with the mesh isn't given. With an eighth of the points on the mesh for the Fermi surface, the resistivity comes out within 1%, and the wire's differs by under 1%. The full mesh's density of states is within 3% of the converged one. The phonons' own mesh wasn't refined. At q = (0, 0, 0.5), q = (0, 1, 0.5) and q = (0.5, 0.5, 0.5) in the reciprocal axes of the cell that is given, where a distortion would double the primitive cell, the phonons are merely interpolated, so an instability there could be missed.", "The remaining notes are on the crystal's structure and ground state.", "The crystal lies 29 meV per atom above another structure of this formula, one from the Materials Project in space group P6/mmm.", "DFT often gives a metal weak moments that the real one lacks, so this one's may not be real."]}, "run_times": {"this_property": ["r²SCAN single point (4 atoms, 160 k-points): 5 s on 4 vCPUs (Intel Xeon).", "r²SCAN relaxation (4 atoms, 600 k-points, 7 steps): 27 s on 4 vCPUs (Intel Xeon).", "r²SCAN relaxation (4 atoms, 3,072 k-points, 5 steps): 12 s on 16 vCPUs (Intel Xeon).", "r²SCAN DFPT electron–phonon coupling with its ground state, Boltzmann resistivity and Eliashberg equations (4 atoms, 288 k-points, 36-point q-mesh, 7,776-point fine k- and q-mesh): 21 min on 16 vCPUs (Intel Xeon).", "Together these used 5.8 vCPU-hours."]}}